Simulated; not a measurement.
{"formula": "TaPt8", "space_group": "I4/mmm", "property": "plasma frequency and Fermi velocity", "method": {"name": "r²SCAN", "program": "The DFT code and BoltzTraP2 26.3.1", "known_error": "In our tests on 28 metals, its plasma frequencies missed the measured ones by 13% in the median and were mostly too high, most of all in the magnets Fe and FeSn, at 1.7 and 2.6 times the measured."}, "notes": ["BoltzTraP2 interpolated the bands from 997 irreducible k-points. The sums over the Fermi surface are at 300 K, without spin–orbit coupling. The plasma frequency is Drude's, unscreened. All electrons are taken to have one mean free path λ, which isn't calculated. Correlations that make electrons heavier are left out."], "structure": {"cell": {"a": 8.404, "c": 3.928}, "sites": [["Ta", "2a", 0, 0, 0], ["Pt", "8h", 0.3379, 0.3379, 0], ["Pt", "8i", 0.3297, 0, 0]], "relaxed_in": "r²SCAN", "starting_structure": "a calculated one, made by putting other elements into a structure from the Materials Project or the Crystallography Open Database and relaxing it with the learned potential PET-OMat"}, "values": {"plasma_frequency_eV": 5.81, "rms_fermi_velocity_1e5_m_per_s": 4.81, "resistivity_times_mean_free_path_1e-16_ohm_m2": 8.19, "lowest_plasma_frequency_eV": 5.7, "highest_plasma_frequency_eV": 6.03, "resistivity_times_mean_free_path_along_best_axis_1e-16_ohm_m2": 7.77, "resistivity_times_mean_free_path_along_worst_axis_1e-16_ohm_m2": 8.42}, "ground_state": {"method": "r²SCAN", "program": "dft", "energy_above_hull_meV_per_atom": 0, "magnetic_order": "none"}, "notes_on_the_results": {"notes": ["The plasma frequency is 5.70 eV in the ab plane and 6.03 along c, with a root mean square of 5.81.", "The resistivity times λ is 8.42 × 10⁻¹⁶ Ω m² in the ab plane and 7.77 along c, with a harmonic mean of 8.19."]}, "run_times": {"this_property": ["r²SCAN single point with band energies (9 atoms, 320 k-points, bands at 78 k-points): 13 s on 4 vCPUs (AMD EPYC).", "r²SCAN single point with band energies, 6 runs (9 atoms, 320 k-points): from 8 s (bands at 159 k-points) to 26 s (bands at 997 k-points) on 16 vCPUs, summing to 93 s.", "BoltzTraP2, band interpolation and Boltzmann transport, 4 runs (9 atoms, 6 bands): from 8 s (78 irreducible k-points) to 16 s (997 irreducible k-points) on 4 vCPUs (AMD EPYC), summing to 41 s.", "Together these used 28 vCPU-minutes."]}}